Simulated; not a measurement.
{"formula": "Mg3HgTe4", "space_group": "P-43m", "property": "point defect", "of": {"defect": "Te vacancy"}, "method": {"name": "HSE06 supercell at one k-point, with the atoms held where r²SCAN+rVV10 left them after a search in PBEsol, and corrected for its size", "program": "VASP 6.6.1, with our DFT code for the band gap and the permittivities, and pydefect 0.10.1 for the correction", "known_error": "Seven anion vacancies' levels were 0.5 eV from measured ones on average."}, "notes": ["Charges from +2 to 0 were calculated, in a supercell of 48 atoms whose images lie 11.2 Å apart. There, at one mean-value k-point, away from Γ, VASP relaxed eight defect structures with PBEsol, and then, with r²SCAN+rVV10, the best at each charge that the defect held. A relaxation stops, often at its first step in the second functional, once it is predicted to gain under 4 meV more in the first or 8 meV in the second, and that gain is counted. One that runs out of steps may have up to 50 meV left. The size correction (after Kumagai and Oba) uses a static permittivity of 10.0.", "Only the nearest neighbours are listed, so longer bonds may be left out.", "The remaining notes are on the crystal's structure and ground state.", "The gap in r²SCAN+rVV10 is typically 20 to 30% too narrow, by our tests.", "With spin–orbit coupling a gap in r²SCAN+rVV10 is usually too narrow, so it needn't be nearer the real one than the gap without."], "caution": "Some of these results are doubtful; see the notes after them.", "structure": {"cell": {"a": 6.459}, "sites": [["Mg", "3c", 0, 0.5, 0.5], ["Hg", "1a", 0, 0, 0], ["Te", "4e", 0.2538, 0.2538, 0.2538]], "relaxed_in": "r²SCAN+rVV10", "starting_structure": "a calculated one, made by putting other elements into a structure from the Materials Project or the Crystallography Open Database and relaxing it with the learned potential PET-OMat"}, "values": {"host_band_gap_eV": 1.99, "stable_charges": [2, 0], "further_charges_may_be_stable": true, "transition_levels": [{"charges": "+2/0", "above_valence_band_eV": 1.15, "below_conduction_band_eV": 0.83}]}, "ground_state": {"method": "r²SCAN+rVV10", "program": "our DFT code", "energy_above_hull_meV_per_atom": 10, "magnetic_order": "none"}, "notes_on_the_results": {"notes": ["VASP then ran HSE06 on four of the defect's structures and on the perfect cell, with the atoms held. Those are the states that were stable in r²SCAN or might become so, and the hybrid hasn't tested any other charge. The valence-band top is the perfect cell's highest level, moved by r²SCAN's step from its k-point to the true top, and the gap of 2.0 eV is HSE06's by our DFT code. These values leave out spin–orbit coupling, which narrows the ground state's gap by 0.24 eV.", "As the Fermi level rises through the gap, the defect's charge goes from +2 to 0. (+2/0) lies 1.15 eV above the valence-band top and 0.83 eV below the conduction-band bottom. It takes more than one electron at once (negative U), and there the charge +1 lies 0.51 eV higher. No negative state was found to be stable in the gap.", "Counting from the valence-band top, the study from r²SCAN+rVV10's energies, in the same gap, has (+2/0) at 0.91 eV.", "At a charge of +2, its 3 nearest Mg (at first 2.78 Å away) move about 0.7 Å outwards, and its nearest Hg (at first 2.84 Å away) moves about 0.75 Å outwards. At a charge of 0, one Hg atom nearby moves 1.6 Å towards the site, and then has 3 Mg at 3.17 to 3.69 Å and 3 Te at 3.31 to 3.36 Å.", "No run was made at a negative charge, since the search stops where PBEsol shows no level of the defect's own for more electrons, so such a state isn't ruled out."]}, "run_times": {"this_property": ["Our DFT code, r²SCAN single point, 2 runs (8 atoms): 6 s (128 k-points) and 9 s (32 k-points) on 4 vCPUs (AMD EPYC).", "Our DFT code, r²SCAN single point with band energies, 3 runs (8 atoms): from 5 s (32 k-points, bands at 4 k-points) to 6 s (5×5×5 k-mesh, bands at 4 k-points) on 4 vCPUs, summing to 17 s.", "Our DFT code, HSE06 single point (8 atoms, 32 k-points): 12 s on 16 vCPUs (AMD EPYC).", "Our DFT code, r²SCAN DFPT Γ-point phonons, permittivity and Born charges with their ground state (8 atoms, 54 k-points, further k-points of its own for the field's response): 3.1 min on 4 vCPUs (Intel Xeon Platinum 8488C).", "pydefect, finite-size charge corrections, 13 runs: 2 to 3 s each on 4 vCPUs, summing to 30 s.", "Its runs, timed or not, include those on the perfect crystal, and the semilocal search for the defect's structures."]}}